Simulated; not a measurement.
{"formula": "La2NiCu3Si4", "space_group": "P-4m2", "property": "relaxed structure and formation energy", "method": {"name": "r²SCAN", "program": "dft", "known_error": "On alloys and other crystals with few anions or none in our tests, it missed measured formation enthalpies by 0.05 eV per atom and volumes by 1.5% on average. Its competing phases and elements may have used one too. Put on one zero, their energies agreed within 0.13 meV per atom in nine of ten, but about one magnetic run in fifty ended in another state."}, "notes": ["A learned potential took the relaxation's first steps, and DFT finished it. No distortion of lower symmetry was looked for, except any that an order of spins or orbitals brings, so the crystal may be unstable against one.", "The hull is built from a list of measured and predicted phases of these elements, in the same method. Most of those were relaxed by a learned potential and then loosely by DFT, which in a few left the potential's cell as it was.", "In our tests the cohesive energies of 22 transition metals missed by 0.4 eV per atom on average, and a compound carries its elements' errors in proportion.", "The states at the Fermi level are averaged over about 0.1 eV.", "A label such as Cu1 counts that element's sites, in the structure's order.", "The formation energy is relative to double hcp La, ferromagnetic fcc Ni, fcc Cu and diamond Si.", "Our list of phases has no other structure of this formula, so none was compared."], "structure": {"cell": {"a": 4.146, "c": 9.783}, "sites": [["La", "2g", 0, 0.5, 0.2484], ["Ni", "1a", 0, 0, 0], ["Cu", "1b", 0.5, 0.5, 0], ["Cu", "1c", 0.5, 0.5, 0.5], ["Cu", "1d", 0, 0, 0.5], ["Si", "2g", 0, 0.5, 0.6282], ["Si", "2g", 0, 0.5, 0.8809]], "relaxed_in": "r²SCAN", "before_relaxation": {"source": "a guess, made by putting other elements into another crystal's structure, and relaxing or resizing it with learned potentials", "space_group": "P-4m2", "cell": {"a": 4.129, "c": 9.908}, "sites": [["La", "2g", 0, 0.5, 0.2488], ["Ni", "1a", 0, 0, 0], ["Cu", "1b", 0.5, 0.5, 0], ["Cu", "1c", 0.5, 0.5, 0.5], ["Cu", "1d", 0, 0, 0.5], ["Si", "2g", 0, 0.5, 0.6292], ["Si", "2g", 0, 0.5, 0.8811]]}}, "values": {"formation_energy_eV_per_atom": -0.652, "energy_above_hull_meV_per_atom": 6, "cohesive_energy_eV_per_atom": 4.94, "band_gap_eV": 0.0, "states_at_fermi_level_per_eV_per_atom": 0.37, "unenhanced_sommerfeld_coefficient_mJ_per_K2_per_mol_of_atoms": 0.87, "density_g_per_cm3": 6.31, "volume_Å3_per_atom": 16.82, "magnetic_order": "none", "dimensions_of_bonding": 3, "is_polar": false, "nearest_neighbours_Å": {"Cu–Si": 2.38, "Ni–Si": 2.38, "La–Si": 3.17}, "neighbours": {"La": "8 Si (4 at 3.17 and 4 at 3.19 Å), 2 Ni at 3.19 Å and 6 Cu (2 at 3.19 and 4 at 3.22 Å) [1 more Si at 3.60 Å]", "Ni": "4 Si at 2.38 Å, 4 Cu at 2.93 Å and 4 La at 3.19 Å", "Cu1": "4 Si at 2.38 Å, 4 Ni at 2.93 Å and 4 La at 3.19 Å", "Cu2 and Cu3": "4 Si at 2.42 Å, 4 Cu at 2.93 Å and 4 La at 3.22 Å", "Si1": "4 Cu at 2.42 Å, 1 Si at 2.47 Å and 4 La at 3.17 Å [1 more La at 3.72 Å]", "Si2": "2 Ni at 2.38 Å, 2 Cu at 2.38 Å, 1 Si at 2.47 Å and 4 La at 3.19 Å [1 more La at 3.60 Å]"}, "lowest_mixture_of_other_formulas": [{"formula": "LaCu2Si2", "space_group": "I4/mmm", "share_of_atoms": 0.5, "formation_energy_eV_per_atom": -0.615, "structure_is_from": "the Materials Project"}, {"formula": "LaNiCuSi2", "space_group": "P4/nmm", "share_of_atoms": 0.5, "formation_energy_eV_per_atom": -0.702, "structure_is_by_analogy": true}], "energy_above_that_mixture_meV_per_atom": 6}, "notes_on_the_results": {"notes": ["The relaxed crystal is itself among the listed phases, one built by analogy with a form of U₂NiCu₃Si₄.", "No lower state came from starting with parallel or opposed spins."]}, "run_times": {"relaxation_and_ground_state": ["The learned potential PET-OMat, first guess at the structure, which DFT may not use (10 atoms): 12 s on 4 vCPUs (Intel Xeon).", "r²SCAN single point, 10 runs: from 10 s (10 atoms, 256 k-points, light settings) to 59 s (20 atoms, 98 k-points, spin-polarised, light settings) on 4 vCPUs (AMD EPYC), summing to 4.4 min.", "r²SCAN single point (20 atoms, 128 k-points, spin-polarised, light settings): 35 s on 16 vCPUs (AMD EPYC).", "r²SCAN relaxation, 2 runs (10 atoms): 12 s (256 k-points, 5 steps) and 16 s (576 k-points, 4 steps) on 16 vCPUs (AMD EPYC).", "r²SCAN single point with band energies (10 atoms, 256 k-points, bands at 144 k-points): 17 s on 16 vCPUs (AMD EPYC).", "Together these used 40 vCPU-minutes."]}}